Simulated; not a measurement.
{"formula": "BaSr4", "space_group": "C2/m", "property": "electric field gradients and quadrupole couplings", "method": {"name": "r²SCAN", "program": "dft", "known_error": "In our tests on 74 crystals, 83 quadrupole couplings of various elements lay typically 10% from the measured ones, and within 25% four times in five, though small ones can be far off."}, "notes": ["The gradients are for atoms at rest. Vzz is the tensor's principal value of largest size. A coupling is the size of eQVzz/h, for the isotope's tabulated quadrupole moment Q (Stone, IAEA, INDC(NDS)-0833, 2021). A site's number counts its element's sites in the structure's order."], "caution": "Some of these results are doubtful; see the notes after them.", "structure": {"cell": {"a": 11.922, "b": 6.93, "c": 8.066, "beta": 119.09}, "sites": [["Ba", "2a", 0, 0, 0], ["Sr", "4i", 0.2015, 0, 0.6038], ["Sr", "4i", 0.4017, 0, 0.2057]], "relaxed_in": "r²SCAN", "starting_structure": "a guess, made by putting other elements into another crystal's structure, and relaxing or resizing it with learned potentials"}, "values": {"sites": {"Ba": {"Vzz_1e21_V_per_m2": 0.4, "asymmetry": 0.17, "isotope": "137Ba", "quadrupole_coupling_size_MHz": 2.28, "highest_NQR_line_MHz": 1.14}, "Sr1": {"Vzz_1e21_V_per_m2": 0.7, "asymmetry": 0.12, "isotope": "87Sr", "quadrupole_coupling_size_MHz": 5.18, "highest_NQR_line_MHz": 0.863}, "Sr2": {"Vzz_1e21_V_per_m2": -0.35, "asymmetry": 0.19, "isotope": "87Sr", "quadrupole_coupling_size_MHz": 2.58, "highest_NQR_line_MHz": 0.428}}}, "ground_state": {"method": "r²SCAN", "program": "dft", "energy_above_hull_meV_per_atom": 0, "magnetic_order": "none", "kind_of_order_is_decided_in_this_method": false}, "notes_on_the_results": {"notes": ["At Ba, a coarser mesh of k-points changes the gradient by 7%.", "At Sr1 and Sr2, a coarser mesh of k-points may change the gradient by up to a quarter, or by 0.04 × 10²¹ V/m² where it is small.", "The remaining notes are on the crystal's structure and ground state.", "The crystal's structure is within 0.1 Å of space group R-3m.", "No moments are counted, by the atomic spheres and the net moment, but the run that gives the ground state's energy is spin-polarised, which the real crystal may not be. Its spin density's absolute value adds up to 0.50 μB per atom. Other results here may be for a state without spin. A rougher run with a net moment of 1 μB held in the primitive cell lay 10.8 meV per atom lower, so a state with moments probably lies lower."]}, "run_times": {"this_property": ["r²SCAN single point with electric field gradients, 2 runs (5 atoms): 18 s (648 k-points) and 22 s (1,440 k-points) on 16 vCPUs (Intel Xeon)."]}}